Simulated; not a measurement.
{"formula": "CrFe2AlB4", "space_group": "Pmmm", "property": "altermagnetism and spin splitting", "method": {"name": "r²SCAN", "program": "dft", "known_error": "Its classing of a given order agreed with a second analysis for all 137 antiferromagnets in our tests, so it is as sure as the calculated order and structure."}, "notes": ["The remaining notes are on the crystal's structure and ground state.", "r²SCAN puts the magnetic metals Cr, Fe and Co too low in energy beside many of their compounds, so one that has been made can seem unstable, most of all where that element is among its competing phases.", "r²SCAN can give a metal moments that are too large, or that the real one lacks, and can choose the wrong order."], "caution": "The crystal's structure or ground state is in some doubt; see the notes after the results.", "values": {"is_altermagnet": false, "largest_spin_moment_within_a_sphere_μB": 1.64}, "structure": {"cell": {"a": 2.895, "b": 2.923, "c": 8.064}, "sites": [["Cr", "1a", 0, 0, 0], ["Fe", "2r", 0, 0.5, 0.3015], ["Al", "1d", 0.5, 0, 0.5], ["B", "2s", 0.5, 0, 0.2215], ["B", "2t", 0.5, 0.5, 0.1079]], "relaxed_in": "r²SCAN", "starting_structure": "a calculated one, made by putting other elements into a structure from the Materials Project or the Crystallography Open Database and relaxing it with the learned potential PET-OMat"}, "ground_state": {"method": "r²SCAN", "program": "dft", "energy_above_hull_meV_per_atom": 27, "magnetic_order": "antiferromagnetic", "kind_of_order_is_decided_in_this_method": false}, "notes_on_the_results": {"notes": ["In the calculated order, spins are parallel out to 2.84 Å, and opposed in half of the Cr–Cr pairs at 2.89 Å and in half of the Fe–Fe pairs at 2.89 Å. The real crystal's pattern can be another.", "It isn't an altermagnet, since a translation takes one spin's atoms to the other's, which makes the two spins' bands the same at every k-point. None of the orders that were searched is one.", "The remaining notes are on the crystal's structure and ground state.", "The magnetic order is undecided, since the lowest states are too close to rank with confidence.", "In its magnetic order, a distortion shifts atoms by up to 0.04 Å, which is averaged out in the structure that is given."]}}